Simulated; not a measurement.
{"formula": "(H3O)LiSO4", "space_group": "Pna2_1", "property": "point defect", "of": {"defect": "interstitial H"}, "method": {"name": "r²SCAN supercell at one k-point, searched from several starting structures in PBEsol, corrected for its size, and set against HSE06's band edges", "program": "VASP 6.6.1, with our DFT code for the band edges and the permittivity, and pydefect 0.10.1 for the correction"}, "notes": ["Charges from +1 to −1 were calculated, in a supercell of 80 atoms whose images lie 10.1 Å apart. There, at one mean-value k-point, away from Γ, VASP relaxed eleven defect structures with PBEsol, and then, with r²SCAN, the best at each charge that the defect held. A relaxation stops, often at its first step in the second functional, once it is predicted to gain under 4 meV more in the first or 8 meV in the second, and that gain is counted. One that runs out of steps may have up to 50 meV left. The size correction (after Kumagai and Oba) uses a static permittivity of 5.0 to 6.6 by axis.", "Only its likeliest places were calculated, so a lower one may have been missed. Only the nearest neighbours are listed, so longer bonds may be left out.", "The remaining notes are on the crystal's structure and ground state.", "The gap in r²SCAN is typically 20 to 30% too narrow, by our tests."], "caution": "Some of these results are doubtful; see the notes after them.", "values": {"stable_charges": null, "transition_levels": null, "formation_energy_with_fermi_level_at_valence_band_top_eV": null, "formation_energy_with_fermi_level_in_mid_gap_eV": null}, "structure": {"cell": {"a": 8.425, "b": 8.345, "c": 5.622}, "sites": [["Li", "4a", 0.1989, 0.0825, 0], ["H", "4a", 0.01, 0.1793, 0.4846], ["H", "4a", 0.0926, 0.6471, 0.923], ["H", "4a", 0.1003, 0.3388, 0.3594], ["S", "4a", 0.1891, 0.9361, 0.5024], ["O", "4a", 0.0133, 0.2995, 0.4678], ["O", "4a", 0.0221, 0.9887, 0.5301], ["O", "4a", 0.1984, 0.7753, 0.4032], ["O", "4a", 0.2319, 0.554, 0.8396], ["O", "4a", 0.2322, 0.4427, 0.2392]], "relaxed_in": "r²SCAN", "starting_structure": "a calculated one from the Materials Cloud three-dimensional crystals database, as copied in the data set Massive Atomic Diversity"}, "ground_state": {"method": "r²SCAN", "program": "our DFT code", "energy_above_hull_meV_per_atom": 10, "magnetic_order": "none"}, "notes_on_the_results": {"notes": ["The band edges are HSE06's, by our DFT code, 7.7 eV apart. Aligned by the mean electrostatic potential, HSE06's valence-band top lies 0.85 eV below r²SCAN's, and its conduction-band bottom 0.37 eV above r²SCAN's, whose gap is 6.46 eV with the supercell's settings. Unless it is said below, a deep level stays put while those edges move, so its depth changes by that edge's shift.", "The defect's levels aren't settled, since at a charge of −1 a run didn't finish or didn't settle.", "The study goes on without counting those runs of the defect, so none of the numbers below is settled. As the Fermi level rises through the gap, the defect's charge goes from +1 to −1. (+1/−1) lies 3.93 eV above the valence-band top and 3.76 eV below the conduction-band bottom. It takes more than one electron at once (negative U), and there the charge 0 lies 1.43 eV higher. A missing state could only deepen the donor level.", "At a charge of +1, it has 1 O at 0.97 Å. At a charge of −1, it has 1 H at 0.75 Å, and one H atom has moved 1.2 Å towards it.", "Formation energy, not settled: 1.57 eV with the Fermi level in mid-gap (−2.28 eV at the valence-band top and −2.11 eV at the conduction-band bottom), under the conditions of growth that favour the defect most, with a chemical potential, counted from the element at 0 K, of −0.71 eV for H, in equilibrium with H₂ gas at 1000 K and 1 bar. Under the conditions that favour it least, it costs 0.34 eV more. Where the energy is below zero, the defect would form until it had moved the Fermi level. These energies put the crystal 10 meV per atom above its competing phases of other formulas, which is within the functional's error, so it is taken as level with them, which narrows the chemical potentials' range or fixes them. From H₂ gas at 1000 K and 1 bar, whatever else that would form, H⁺ costs −2.28 eV with the Fermi level at the valence-band top.", "At a charge of −1 at least one starting structure didn't settle, or rearranged the whole cell, and is left out. In r²SCAN the lowest state at a charge of −1 came from the proton's own structure, and lies 1.42 eV below the best from the other starting structures."], "on_the_method": {"known_error": "This sort of defect wasn't checked systematically, but donors' levels deeper than 0.1 eV were 0.4 eV from measured ones on average, and anion vacancies' 0.6 eV; formation energies were 0.5 eV off for Schottky and Frenkel pairs, nearly all in halides, and a like calculation of neutral oxygen vacancies was 0.8 eV off."}}, "run_times": {"this_property": ["Our DFT code, r²SCAN single point, 2 runs (40 atoms): 11 s (24 k-points) and 45 s (120 k-points) on 4 vCPUs (Intel Xeon 6975P-C).", "Our DFT code, HSE06 single point (40 atoms, 16 k-points): 60 s on 16 vCPUs (AMD EPYC).", "Our DFT code, r²SCAN single point with band energies (40 atoms, 54 k-points, bands at 4 k-points): 14 s on 16 vCPUs (AMD EPYC).", "Our DFT code, r²SCAN DFPT Γ-point phonons, permittivity and Born charges with their ground state (40 atoms, 24 k-points, further k-points of its own for the field's response): 3.0 min on 4 vCPUs (AMD EPYC 9R45).", "pydefect, finite-size charge corrections, 13 runs: 2 to 3 s each on 4 vCPUs, summing to 27 s.", "Its runs, timed or not, include those on the perfect crystal, and any on an element, but not those behind its hull of competing phases."]}}